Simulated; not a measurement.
{"formula": "SrAg2InF8", "space_group": "P-1", "property": "electric field gradients and quadrupole couplings", "method": {"name": "r²SCAN", "program": "dft", "known_error": "In our tests on 74 crystals, none a known magnet or with a U, 83 quadrupole couplings lay typically 10% from the measured ones, but small ones can be far off, and in four salts with nearly degenerate d orbitals Fe's Mössbauer splittings were mostly 1.6 to 3 times too large."}, "notes": ["The gradients are for atoms at rest. Vzz is the tensor's principal value of largest size. A coupling is the size of eQVzz/h, for the isotope's tabulated quadrupole moment Q (Stone, IAEA, INDC(NDS)-0833, 2021). A site's number counts its element's sites in the structure's order.", "Spin–orbit coupling is left out, which can move the gradients at and beside In. In our tests it moved some heavy elements' by next to nothing, and Bi's in Bi₂Se₃ by over half.", "The gradients are those of the magnetic state, whose order, uneven filling of the orbitals or slight distortion can give a site a gradient or an asymmetry that the structure's symmetry forbids. Where it makes a site's atoms differ, the largest is given. An NQR line leaves out the hyperfine field of that order, which would split it.", "The remaining notes are on the crystal's structure and ground state.", "r²SCAN can choose the wrong magnetic order, or give one to a crystal that really has none."], "caution": "Some of these results are doubtful; see the notes after them.", "structure": {"cell": {"a": 4.141, "b": 5.489, "c": 7.517, "alpha": 92.87, "beta": 89.76, "gamma": 93.33}, "sites": [["Ag", "2i", 0.488, 0.4968, 0.745], ["Sr", "1a", 0, 0, 0], ["In", "1b", 0, 0, 0.5], ["F", "2i", 0.05, 0.768, 0.2709], ["F", "2i", 0.0448, 0.7641, 0.7097], ["F", "2i", 0.4474, 0.2256, 0.5114], ["F", "2i", 0.5019, 0.2602, 0.0127]], "relaxed_in": "r²SCAN", "starting_structure": "a calculated one from the Alexandria database"}, "values": {"sites": {"Ag": {"Vzz_1e21_V_per_m2": -8.92, "asymmetry": 0.99}, "Sr": {"Vzz_1e21_V_per_m2": 3.02, "asymmetry": 0.67, "isotope": "87Sr", "quadrupole_coupling_size_MHz": 22.2, "highest_NQR_line_MHz": 3.57}, "In": {"Vzz_1e21_V_per_m2": 12.6, "asymmetry": 0.33, "Vzz_axis": "at 70° to its shortest bond (to F)", "isotope": "115In", "quadrupole_coupling_size_MHz": 235, "highest_NQR_line_MHz": 38.7}, "F1": {"Vzz_1e21_V_per_m2": 6.7, "asymmetry": 0.24}, "F2": {"Vzz_1e21_V_per_m2": 6.96, "asymmetry": 0.32}, "F3": {"Vzz_1e21_V_per_m2": 5.49, "asymmetry": 0.8}, "F4": {"Vzz_1e21_V_per_m2": 8.14, "asymmetry": 0.07}}}, "ground_state": {"method": "r²SCAN", "program": "dft", "energy_above_hull_meV_per_atom": 52, "magnetic_order": "ferromagnetic", "kind_of_order_is_decided_in_this_method": false}, "notes_on_the_results": {"notes": ["By Löwdin's projections, In's p orbital along the axis of Vzz holds 0.31 electrons, and the two across it 0.34 each on average. These counts move charge from anions to cations, so they compare only between sites with like neighbours, and to about 0.03 electron. In our tests an imbalance of under 0.2 electron followed the gradient poorly.", "Where the asymmetry is near 1, Vzz's sign and axis say little.", "The remaining notes are on the crystal's structure and ground state.", "The magnetic order is undecided, since the lowest states are too close to rank with confidence.", "Without a U, the gap in r²SCAN of a compound with moments on an open d shell can be several times too narrow."]}, "run_times": {"this_property": ["r²SCAN single point with electric field gradients, 2 runs (12 atoms, spin-polarised): 61 s (540 k-points) and 2.0 min (1,120 k-points) on 16 vCPUs (AMD EPYC).", "r²SCAN single point (12 atoms, 576 k-points, spin-polarised): 63 s on 16 vCPUs (AMD EPYC).", "Together these used 65 vCPU-minutes."]}}